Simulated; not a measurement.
{"formula": "Ba3Zn2", "space_group": "P4/mmm", "property": "orbital make-up of the electronic states", "method": {"name": "r²SCAN, with Löwdin's projections of the states", "program": "our DFT code", "known_error": "In our tests on 61 crystals, our DFT code and VASP agreed within 0.05 eV on a centre and 1 point on a share nine times in ten, but another choice of orbitals often changes a share by 10 to 60% of itself, and typically moves a centre by 0.1 eV, or by 0.3 for an early metal's d and 0.7 for a metal's p."}, "notes": ["Our DFT code projects the states on free atoms' orbitals, made orthogonal by Löwdin's method, and our own script averages over energy, so counts and shares are approximate.", "A shell's centre is the mean energy of the middle 80% of its filled states, over all its element's atoms, and its marks are the means around their 10% and 90% points. Its count includes its share of the bonds, so a formally empty shell has one too.", "In our tests against measurement (in arXiv:1505.05245 and arXiv:2007.11150), r²SCAN put the d states of Zn and Cd 1.6 to 3.2 eV too high.", "Energies are from the Fermi level, and states are counted down to −17 eV. A shell may have gaps between its marks, so its centre is a mean and needn't be a level. Weight in a distant band can pull a mark far out, and the centre too.", "Densities of states are of both spins, and are converged to about 5%, except beside narrow peaks and in dips. Those at the Fermi level are averaged over about 0.1 eV, so beside a steep edge they take in its tail.", "The rest of the states lies in shells that aren't named, such as most elements' outer s, or in no orbital, as between the atoms. Most metals' empty p shells aren't projected on, so their neighbours' counts and shares take in part of that weight.", "The empty d shell of Ba is projected on for the shares, and not for the counts.", "The d shell of Ba is wide enough to take in part of the neighbours' states, so its weight at the Fermi level can be too high.", "These states are calculated without spin–orbit coupling, which would split Ba 5p."], "caution": "The crystal's structure or ground state is in some doubt; see the notes after the results.", "structure": {"cell": {"a": 4.117, "c": 23.521}, "sites": [["Ba", "1a", 0, 0, 0], ["Ba", "1d", 0.5, 0.5, 0.5], ["Ba", "2g", 0, 0, 0.1736], ["Ba", "2g", 0, 0, 0.3421], ["Zn", "2h", 0.5, 0.5, 0.0853], ["Zn", "2h", 0.5, 0.5, 0.2613]], "relaxed_in": "r²SCAN", "starting_structure": "a calculated one from the Alexandria database"}, "values": {"filled_shells": {"Ba 5p": {"electrons_per_atom": 6.0, "centre_eV": -14.29, "lower_mark_eV": -14.7, "upper_mark_eV": -13.9}, "Zn 3d": {"electrons_per_atom": 10.0, "centre_eV": -7.19, "lower_mark_eV": -7.2, "upper_mark_eV": -7.2}}, "states_at_the_fermi_level_per_eV_per_atom": 0.84, "mean_states_per_eV_per_atom_in_ranges_from_the_fermi_level": {"−1.5 to 0 eV": 0.76, "−0.3 to 0 eV": 1.0, "0 to 0.3 eV": 0.75, "0 to 1.5 eV": 0.96}, "shares_at_the_fermi_level_percent": {"Ba 5d": 70, "the rest": 30}, "states_at_the_fermi_level_per_eV_per_atom_of_its_element": {"Ba 5d": 0.98, "Zn 3d": 0.005}}, "ground_state": {"method": "r²SCAN", "program": "our DFT code", "energy_above_hull_meV_per_atom": 36, "magnetic_order": "ferromagnetic", "kind_of_order_is_decided_in_this_method": false}, "notes_on_the_results": {"notes": ["Within 1.5 eV of the Fermi level the density of states, per eV and atom and averaged over about 0.1 eV, is highest (1.29) at +0.80 eV. Within 1.5 eV of the Fermi level it is lowest (0.18) at the lower end of that range.", "The remaining notes are on the crystal's structure and ground state.", "The magnetic order is undecided, since a rougher run with opposed spins, which are slight within the atomic spheres, ended near or below parallel spins and wasn't followed up. DFT often gives a metal weak moments that the real one lacks, so this one's may not be real."]}, "run_times": {"this_property": ["Our DFT code, r²SCAN single point with density of states, 6 runs (10 atoms, 768-point k-mesh for the density of states, spin-polarised): from 68 s (243 k-points) to 2.3 min (507 k-points) on 16 vCPUs (AMD EPYC), summing to 10 min.", "Of these, the runs added for the analysis of the shells (methods run: r²SCAN) used 83 vCPU-minutes.", "Of these, the runs added for the analysis of the Fermi level (methods run: r²SCAN) used 85 vCPU-minutes.", "A calculation may also rest on runs that weren't added for it."]}}